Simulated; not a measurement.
{"formula": "NiPtO3", "space_group": "R-3", "property": "lattice thermal conductivity", "of": {"temperature_K": 600}, "method": {"name": "the phonons' Boltzmann equation with three-phonon, four-phonon and isotope scattering but none by spins, and wave-like tunnelling between branches, on forces from r²SCAN+U", "program": "The DFT code, phono3py 4.13 and FourPhonon 1.3, with our own scripts for the force constants", "known_error": "In our test of r²SCAN near 300 K on 44 crystals that are bonded in three dimensions, it lay typically 13% above single crystals' measured values and 50% above polycrystals', and one in ten was off by a factor of 2. None of those was a metal or a magnet, or held hydrogen."}, "notes": ["Ni and Pt are ordered here on sites with like surroundings, over which a real sample may mix them at random. The conductivity is the ordered model's. Scattering by disorder is left out, so the disordered alloy's may be several times lower, above all where it mixes unlike masses.", "The conductivity is a mean over directions, for the perfect lattice as it is at 0 K, whether or not that survives to this temperature.", "The force constants were fitted to the forces in 70 randomly displaced supercells, with Born charges found by perturbation theory with PBEsol+U, on the crystal as relaxed in that, with a U of 6.2 eV on Ni.", "The forces are those of the antiferromagnetic state that was calculated, at 0 K. Heat that the spins carry is left out, and so is their scattering of phonons. That scattering would lower the lattice's part, above all where the spins are disordered. In our test at 300 K, MnF₂, MnO and MnTe, and NiO and Fe₂O₃ with a U, came out at 0.7 to 1.4 times their measured conductivities, but Cr₂O₃ at 3.4 times.", "The strongest bonds set the cubic forces' share, which says little of a loosely held atom.", "The carriers' medians are weighted by the heat that each mode carries, and that of the free path needn't be the product of the other two. These medians follow whichever modes still carry the heat, so more scattering can raise them.", "Branches are counted from the lowest at each wavevector.", "The phonons' mesh has 1,089 wavevectors, and a listed mode's share of the heat is that of all its equivalent wavevectors together. The modes nearest Γ also stand for the longer waves that the mesh misses, so their shares, and those of the lowest frequencies, depend on the mesh.", "Tunnelling between branches is in the conductivity, and is left out of the shares of the heat and of the medians.", "The heat capacity and the diffusivity too are the vibrations' alone.", "Wavevectors q are in the reciprocal axes of the conventional cell.", "The values leave out spin–orbit coupling.", "The remaining notes are on the crystal's structure and ground state.", "In our tests on oxides of divalent Mn or Ni, the gap in r²SCAN with a U was mostly too narrow, by up to 1.8 eV.", "r²SCAN+U can choose the wrong magnetic order, or give one to a crystal that really has none."], "structure": {"cell": {"a": 5.165, "c": 13.751}, "sites": [["Ni", "6c", 0, 0, 0.1417], ["Pt", "6c", 0, 0, 0.3429], ["O", "18f", 0.0069, 0.3079, 0.2513]], "relaxed_in": "r²SCAN+U (U = 2.4 eV on Ni)", "starting_structure": "a calculated one from the Open Quantum Materials Database"}, "values": {"conductivity_W_per_m_K": 11, "conductivity_by_axis_W_per_m_K": {"a": 13, "b": 13, "c": 8.5}, "isotopically_pure_conductivity_W_per_m_K": 12, "conductivity_in_100_nm_grains_W_per_m_K": 7.2, "conductivity_by_axis_within_one_100_nm_grain_W_per_m_K": {"a": 8.2, "b": 8.2, "c": 5.2}, "frequency_below_which_heat_is_carried_in_100_nm_grains_cm-1": {"50%": 90, "90%": 185}, "percent_of_heat_by_the_lowest_three_branches_in_100_nm_grains": 84, "lattice_thermal_diffusivity_mm2_per_s": 3.2, "isochoric_heat_capacity_MJ_per_m3_K": 3.6, "heat_carriers": {"median_free_path_nm": 50, "median_speed_km_per_s": 2.9, "median_lifetime_ps": 15, "percent_of_heat_capacity_that_carries_half_the_heat": 1.1}, "frequency_below_which_heat_is_carried_cm-1": {"50%": 79, "90%": 146}, "percent_of_heat_by_frequency_cm-1": {"0 to 40": 13, "40 to 60": 23, "60 to 80": 16, "80 to 100": 20, "100 to 120": 14, "120 to 140": 4, "140 to 160": 2, "160 to 180": 2, "180 to 200": 2, "over 200": 5}, "percent_of_heat_by_branch": {"1": 27, "2": 31, "3": 31, "4": 2, "5": 1, "6": 1, "7 to 30": 6}, "modes_that_carry_the_most_heat": [{"branch": 3, "at": "q = (1/11, 0, 0)", "equivalent_wavevectors": 6, "frequency_cm-1": 40, "speed_km_per_s": 5.9, "lifetime_ps": 65, "percent_of_heat": 7.1}, {"branch": 3, "at": "q = (0, 0, 1/3)", "equivalent_wavevectors": 2, "frequency_cm-1": 41, "speed_km_per_s": 4.9, "lifetime_ps": 72, "percent_of_heat": 2.6}, {"branch": 2, "at": "q = (1/11, 0, 0)", "equivalent_wavevectors": 6, "frequency_cm-1": 23, "speed_km_per_s": 3.5, "lifetime_ps": 65, "percent_of_heat": 2.4}, {"branch": 3, "at": "q = (1/11, 1/11, 0)", "equivalent_wavevectors": 6, "frequency_cm-1": 69, "speed_km_per_s": 5.8, "lifetime_ps": 26, "percent_of_heat": 2.2}, {"branch": 1, "at": "q = (0, 1/11, 1/3)", "equivalent_wavevectors": 6, "frequency_cm-1": 27, "speed_km_per_s": 2.7, "lifetime_ps": 83, "percent_of_heat": 1.9}, {"branch": 1, "at": "q = (1/11, 0, 1/3)", "equivalent_wavevectors": 6, "frequency_cm-1": 28, "speed_km_per_s": 2.7, "lifetime_ps": 78, "percent_of_heat": 1.8}, {"branch": 3, "at": "q = (2/11, 0, 0)", "equivalent_wavevectors": 6, "frequency_cm-1": 79, "speed_km_per_s": 5.6, "lifetime_ps": 22, "percent_of_heat": 1.6}, {"branch": 3, "at": "q = (1/11, 0, 1/3)", "equivalent_wavevectors": 6, "frequency_cm-1": 59, "speed_km_per_s": 5.4, "lifetime_ps": 17, "percent_of_heat": 1.6}], "heat_capacity_weighted_anharmonic_linewidth_percent_of_frequency": 1.7, "cubic_forces_at_classical_thermal_displacements_percent_of_harmonic": 17, "four_phonon_percent_of_heat_carrying_phonons_scattering": 9, "tunnelling_percent_of_conductivity": 2}, "ground_state": {"method": "r²SCAN+U", "program": "dft", "energy_above_hull_meV_per_atom": 10, "magnetic_order": "antiferromagnetic"}, "notes_on_the_results": {"notes": ["The conductivity would be 10% higher without four-phonon scattering, and 1% lower in the relaxation-time approximation.", "Our own correction for the longest sound waves, which phono3py's mesh samples poorly, gives 10% of the conductivity.", "The grains' walls are taken to scatter every phonon. The conductivity in grains includes 0.28 W/(m K) of tunnelling, which was calculated again with the walls' scattering added to the modes' widths. The values by axis within one grain include tunnelling.", "By the fitted force constants, the lowest optical mode at Γ is 167 cm⁻¹, moving the atoms mostly along c, with 62% of its kinetic energy on Pt and 35% on Ni; and the lowest mode of the waves that double the cell, at q = (0, 0, 3/2), is 82 cm⁻¹, moving the atoms mostly perpendicular to c, with 82% of its kinetic energy on Pt and 13% on O. A mode can be low because its atoms are heavy, so these shares needn't show which atom is held most loosely.", "A separate calculation of its harmonic spectrum, by frozen waves, found no imaginary mode at its own wavevectors."]}, "run_times": {"this_property": ["Drawing of randomly displaced supercells: 2 s on 4 vCPUs (AMD EPYC).", "r²SCAN+U single point, 74 runs (spin-polarised): from 13 s (60 atoms, 6 k-points) to 59 s (100 atoms, 6 k-points) on 16 vCPUs (AMD EPYC), summing to 41 min.", "PBEsol+U single point (20 atoms, 49 k-points, spin-polarised): 10 s on 4 vCPUs (AMD EPYC).", "PBEsol+U single point (20 atoms, 196 k-points, spin-polarised): 9 s on 16 vCPUs (AMD EPYC).", "PBEsol+U relaxation (20 atoms, 49 k-points, spin-polarised, 5 steps): 6 s on 16 vCPUs (AMD EPYC).", "PBEsol+U single point with band energies, 3 runs (20 atoms, 196 k-points, spin-polarised): from 11 s (bands at 31 k-points) to 12 s (bands at 45 k-points) on 16 vCPUs (AMD EPYC), summing to 35 s.", "PBEsol+U DFPT permittivity and Born charges with their ground state (20 atoms, 81 k-points, further k-points of its own for the field's response, spin-polarised): 34 s on 16 vCPUs (AMD EPYC).", "phono3py and FourPhonon, phonon Boltzmann transport with three-phonon scattering and randomly sampled four-phonon processes, after a fit of force constants to given forces (10 atoms, 1,089 three-phonon q-points): 4.7 min on 16 vCPUs (AMD EPYC).", "Together these used 12 vCPU-hours."]}}